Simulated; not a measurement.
{"step": "Mo(NH2)F2* → Mo(HF)(NH)F*", "face": "β-Mo₂N(001)", "about": "Part of a network of reactions for the thermal atomic layer deposition of Mo2N on itself. The slab was cut from the crystal at rev-vdW-DF2's lattice (a = 4.244, c = 7.987 Å), and is 10.3 Å thick, with its lowest 67% of atoms held and Mo and N outermost. In rev-vdW-DF2 it had the lowest surface energy of 12 endings with the film's own formula, of 8 low-index faces that aren't polar, each in its smallest cell. In rev-vdW-DF2's tests of this slab with Cl, CO and an adatom, a finer k-mesh than the energies' moved an energy of adsorption by up to 0.03 eV (1.3%), a wider cell (where the site was the same) by 0.01 eV (0.4%), and more held layers by 0.01 eV (0.6%), where the percentages are of those energies' mean size. In rev-vdW-DF2 3.5% of the bulk crystal's phonon modes are imaginary, down to 125i cm⁻¹, so it may distort, though this slab didn't. By that functional's static energies this ending would take up more N wherever the film is stable, so a lone fragment here binds to a face that would probably be partly covered. Vibrations are taken on a rigid slab, so by the reduced mass the stretch of a bond to one of its N, other than H's, can be a quarter or more too low. The film is taken to be this form of the crystal, though it may grow in another, or be amorphous.", "method": "Plane-wave PAW DFT in our DFT code. rev-vdW-DF2 made the structures and vibrations, from starts that learned potentials proposed, and r²SCAN+rVV10, optB88-vdW and RPBE are single points on those structures. optB88-vdW is close kin to rev-vdW-DF2, so their agreement shows little, and RPBE has no dispersion, so it binds large fragments too weakly. A star marks what is adsorbed. Each fragment is alone in its cell on a clean face, where a film that grows is crowded and rough. Energies are electronic, with no zero-point energy unless they say so. The slab is Mo72N36, with its lowest 72 atoms held, in a cell of 1.08 nm² by 27.5 Å, with a dipole correction. Its k-mesh is 2×2 shifted for structures and 3×3 shifted for energies, which are extrapolated from a Gaussian smearing of 0.2 eV. Each energy had a search for lower electronic states. rev-vdW-DF2's also tested for a magnet, and the other methods have spin only where it found one. Wavenumbers are with the slab held still, so by the reduced mass the stretch of a bond to one of its atoms is too low, by up to about half where that atom is much the lighter. Reactants and products are each at their lowest found, and apart, from runs that aren't among those timed here. Atoms count as bonded within 1.22 times the sum of their covalent radii plus 0.1 Å, and hollows of different stacking aren't told apart.", "search": "The learned potential PET-MAD began 36 scans and 80 guesses with the bonds half made, and refined the lowest, which it also tried at 24 other places. Another learned potential climbed from 32 copies of the lowest tops. DFT tried 3 of the lowest paths, and a lower one may exist. Moves between sites and conformers are taken to be faster than the step. One calculator jumped between all these structures, which is the likely cause of any warning on its trajectory's energy.", "known_errors": ["Against 15 barriers of small molecules on Ru, Rh, Ir and NiAl, derived from measurements (three are those of functionals that match molecular beams, one of them RPBE), the mean absolute error was 0.41 eV (46% of the mean size) in rev-vdW-DF2, 0.50 (55%) in r²SCAN+rVV10, 0.35 (39%) in optB88-vdW and 0.16 (18%) in RPBE. On average rev-vdW-DF2 put the 7 from the gas 0.56 eV (77%) too low, the 5 splittings on the surface 0.29 eV (31%) too low and the 3 recombinations 0.28 eV (22%) too high. In rev-vdW-DF2, 29 differences between them of over 0.2 eV (0.87 on average) were 58% off, and 86% had the right sign. So rev-vdW-DF2 missed our pass mark (0.2 eV and 25%, with differences under 50% off and 85% right in sign). RPBE met it. Trends between faces are barely tested. No measured case had a halogen, a precursor or a large ligand, or was on Mo or a silicide.", "In all 26 whole reactions that were checked against tabulated enthalpies (of metal halides, carbonyls and RuO₄), all four methods put the way from the gaseous precursor to the film too far uphill, by a mean 1.6 to 1.9 eV a molecule (47% to 57% of the mean size). Their spread doesn't show this error, and how it's shared among the steps is unknown.", "A random 162 steps were searched again on PET-MAD alone, about three times as hard and from another seed. In rev-vdW-DF2 its top was over 0.1 eV lower (about 14% of a typical barrier) in 24, and that much higher in 11. Only 10 of the lower ones were converged saddles that lead to the products, and those were at most 0.5 eV lower.", "As a test of the program alone, VASP made r²SCAN+rVV10 single points on the same structures for 1099 steps of smaller fragments without spin. Its barriers differed from our DFT code's by a mean 0.004 eV (0.6% of their mean size), and by at most 0.03."], "outcome": "The top is a saddle that was converged on DFT's forces, with a negative curvature along its mode. DFT relaxations from its two sides gave the structures before and after it. Those could stop at 0.05 eV/Å, so either may be a shelf and no true minimum.", "top_above_the_reactants_eV": {"rev-vdW-DF2": 1.55, "r²SCAN+rVV10": 1.71, "optB88-vdW": 1.54, "RPBE": 1.42, "range": "0.29 eV, 19% of their mean size (0.17 eV without RPBE)"}, "reaction_energy_eV": {"rev-vdW-DF2": 1.33, "r²SCAN+rVV10": 1.45, "optB88-vdW": 1.35, "RPBE": 1.23, "range": "0.22 eV, 16% of their mean size (0.12 eV without RPBE)", "signs": "agree"}, "rates": {"about": "By transition-state theory, at kT/h over the highest in free energy of the top and the two sides, with no tunnelling, diffusion or count of equivalent paths. Where two fragments meet, a constant is per site, and is to be multiplied by both coverages. The adsorbate's atoms vibrate harmonically on a rigid slab, with imaginary modes and those under 50 cm⁻¹ raised to that, which understates the entropy of what is loosely bound.", "°C": [200, 300, 400], "forward": {"rev-vdW-DF2_zero_point_change_to_the_top_eV": -0.13, "rev-vdW-DF2_prefactor_over_the_top_at_300_°C_per_s": "1.7e+13", "log10_rate_constant_per_s": {"rev-vdW-DF2": [-2.0, 0.7, 2.6], "r²SCAN+rVV10": [-3.7, -0.7, 1.4], "optB88-vdW": [-1.8, 0.9, 2.8], "RPBE": [-0.5, 1.9, 3.7], "range": [3.2, 2.6, 2.3], "range_without_RPBE": [1.9, 1.6, 1.4]}}, "backward": {"rev-vdW-DF2_zero_point_change_to_the_top_eV": -0.05, "rev-vdW-DF2_prefactor_over_the_top_at_300_°C_per_s": "2.5e+12", "log10_rate_constant_per_s": {"rev-vdW-DF2": [10.5, 10.8, 11.1], "r²SCAN+rVV10": [10.1, 10.5, 10.8], "optB88-vdW": [10.9, 11.1, 11.3], "RPBE": [10.9, 11.1, 11.3], "range": [0.8, 0.6, 0.5], "range_without_RPBE": [0.8, 0.6, 0.5]}}}, "in_rev-vdW-DF2": {"apart": {"Mo(NH2)F2*": "Mo to 4 Mo; F to 1 Mo; N to 1 Mo", "Mo(HF)(NH)F*": "Mo to 4 Mo; F to 1 Mo; N to 1 Mo"}, "along_the_path": {"before": {"eV_against_the_top_on_the_structures_mesh": -1.48, "parting_N4–H5_Å": 1.03, "forming_F2–H5_Å": 2.8, "bonded": "Mo to 4 Mo; F to 1 Mo; N to 1 Mo"}, "top": {"eV_against_the_top_on_the_structures_mesh": 0.0, "parting_N4–H5_Å": 1.6, "forming_F2–H5_Å": 1.02, "bonded": "Mo to 4 Mo; F to 1 Mo; N to 1 Mo"}, "after": {"eV_against_the_top_on_the_structures_mesh": 0.0, "parting_N4–H5_Å": 1.74, "forming_F2–H5_Å": 0.99, "bonded": "Mo to 4 Mo; F to 1 Mo; N to 1 Mo"}}, "at_the_top": {"bonds_to_the_slab_Å": {"Mo1–Mo(s)": [2.46, 2.73, 2.78, 2.91], "F3–Mo(s)": [2.16], "N4–Mo(s)": [2.07]}, "own_bonds_Å": {"Mo1–F2": 2.35, "Mo1–F3": 2.02, "Mo1–N4": 1.95, "F2–H5": 1.02, "N4–H6": 1.03}, "bader_charge_e": -0.71, "bader_charges_e": {"Mo1": 0.94, "F2": -0.72, "F3": -0.69, "N4": -1.25, "H5": 0.65, "H6": 0.37}, "work_function_eV": {"clean": 4.15, "with_it": 4.39}, "d_band_centre_of_the_bonded_atoms_when_clean_eV": -0.3, "largest_move_of_a_slab_atom_Å": 0.22, "wavenumbers_cm-1": "92i 51 104 107 143 177 220 244 292 414 463 532 580 679 938 997 2339 3371", "structure_Å": "Mo1 0.00 0.00 1.58; F2 0.98 0.17 3.71; F3 -1.53 1.27 1.92; N4 1.18 -1.52 1.89; H5 1.43 -0.56 3.15; H6 1.05 -2.37 2.46; Mo(s) 1.23 1.20 -0.18; Mo(s) -1.61 -1.59 -0.25; Mo(s) 1.25 -1.68 -0.17; Mo(s) -1.69 1.28 -0.23"}}, "run_times": ["a search for a fragment's poses with the learned potential PET-MAD (114 atoms): 653 s on 16 vCPUs (AMD EPYC).", "a search for a step's saddles with the learned potential PET-MAD (114 atoms): 7,008 s on 16 vCPUs (Intel Xeon).", "rev-vdW-DF2 search for a saddle and its ends in our DFT code, with the learned potential PET-MAD choosing the steps, 2 runs (114 atoms): 1,517 to 3,176 s each on 16 vCPUs (AMD EPYC, Intel Xeon).", "rev-vdW-DF2 relaxation of a slab in our DFT code (108 atoms): 56 s on 16 vCPUs (AMD EPYC).", "rev-vdW-DF2 single point on a slab in our DFT code, with a search for lower electronic states, 3 runs (108 to 114 atoms): 31 to 1,487 s each on 16 vCPUs (AMD EPYC, Intel Xeon).", "r²SCAN+rVV10 single point on a slab in our DFT code, with a search for lower electronic states, 2 runs (108 to 114 atoms): 227 to 502 s each on 16 vCPUs (AMD EPYC, Intel Xeon).", "optB88-vdW single point on a slab in our DFT code, with a search for lower electronic states, 2 runs (108 to 114 atoms): 68 to 95 s each on 16 vCPUs (AMD EPYC, Intel Xeon).", "RPBE single point on a slab in our DFT code, with a search for lower electronic states, 2 runs (108 to 114 atoms): 75 to 122 s each on 16 vCPUs (Intel Xeon).", "searches for saddles and their ends with a learned potential, and not DFT (114 atoms): 39 s on one shared H100.", "rev-vdW-DF2 force constants of an adsorbate by finite differences in our DFT code (114 atoms): 3,545 s on 16 vCPUs (Intel Xeon)."]}